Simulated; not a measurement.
{"formula": "Pb2AsI", "space_group": "R-3m", "property": "relaxed structure and formation energy", "method": {"name": "r²SCAN+rVV10", "program": "dft", "known_error": "On compounds with a large volume per atom in our tests, it missed measured formation enthalpies by 0.06 eV per atom and volumes by 1.7% on average. Its competing phases and elements may have used any of our builds. Put on one zero, their energies agreed within 0.13 meV per atom in nine of ten, but about one magnetic run in fifty ended in another state."}, "notes": ["A learned potential took the relaxation's first steps, and DFT finished it. No distortion of lower symmetry was looked for, except any that an order of spins or orbitals brings, so the crystal may be unstable against one.", "The hull is built from a list of measured and predicted phases of these elements, in the same method. Most of those were relaxed by a learned potential and then loosely by DFT, which in a few left the potential's cell as it was.", "Without spin–orbit coupling, which lowers free atoms of Tl, Pb, Bi and Po, the cohesive energy is too high.", "The states at the Fermi level are averaged over about 0.1 eV.", "The formation energy is relative to fcc Pb, grey As and solid I₂.", "Our list of phases has no other structure of this formula, so none was compared."], "values": {"formation_energy_eV_per_atom": -0.372, "energy_above_hull_meV_per_atom": 0, "cohesive_energy_eV_per_atom": 3.05, "band_gap_eV": 0.0, "states_at_fermi_level_per_eV_per_atom": 0.03, "unenhanced_sommerfeld_coefficient_mJ_per_K2_per_mol_of_atoms": 0.08, "density_g_per_cm3": 7.85, "volume_Å3_per_atom": 32.58, "magnetic_order": "none", "formation_energy_with_spin_orbit_eV_per_atom": -0.295, "band_gap_with_spin_orbit_eV": 0.0, "states_at_fermi_level_with_spin_orbit_per_eV_per_atom": 0.07, "dimensions_of_bonding": 3, "is_polar": false, "nearest_neighbours_Å": {"Pb–As": 2.97, "Pb–I": 3.46}, "neighbours": {"Pb": "3 As at 2.97 Å and 3 I at 3.46 Å [PbAs₃I₃ octahedron, angles 79 to 96°]", "As": "6 Pb at 2.97 Å", "I": "6 Pb at 3.46 Å"}, "shortest_distances_of_other_pairs_Å": {"Pb–Pb": 3.99}, "lowest_mixture_of_other_formulas": [{"formula": "Pb3AsI3", "space_group": "P2_1/m", "share_of_atoms": 0.583, "formation_energy_eV_per_atom": -0.524, "structure_is_from": "Alexandria"}, {"formula": "Pb3As2", "space_group": "R-3m", "share_of_atoms": 0.417, "formation_energy_eV_per_atom": -0.105, "structure_is_from": "Alexandria"}], "energy_above_that_mixture_meV_per_atom": -23}, "structure": {"cell": {"a": 4.4, "c": 23.322}, "sites": [["Pb", "6c", 0, 0, 0.2672], ["As", "3a", 0, 0, 0], ["I", "3b", 0, 0, 0.5]], "relaxed_in": "r²SCAN+rVV10", "before_relaxation": {"source": "a calculated one, made by putting other elements into a structure from the Materials Project or the Crystallography Open Database and relaxing it with the learned potential PET-OMat", "space_group": "R-3m", "cell": {"a": 4.447, "c": 23.804}, "sites": [["Pb", "6c", 0, 0, 0.2673], ["As", "3a", 0, 0, 0], ["I", "3b", 0, 0, 0.5]]}}, "notes_on_the_results": {"notes": ["The values with spin–orbit coupling rest on a further run, with no atom moved. All the others leave it out. In our tests on four compounds of Pb, formation energies lay 0.12 eV per atom below measured enthalpies on average without the coupling, and 0.03 below with it. The states vary steeply with energy near the Fermi level, so their average can be far from the density at that level itself.", "Through its 3 As and 3 I, Pb shares edges with 12 Pb, and corners with 6 Pb (Pb–As/I–Pb 180°).", "The relaxed crystal is itself among the listed phases, one from Alexandria.", "No moments survive from a start with parallel spins.", "It has no gap, as the valence and conduction bands overlap, by at least 0.29 eV.", "With spin–orbit coupling it has no gap, as the valence and conduction bands overlap by at least 0.46 eV. Without it there is none, as they overlap by at least 0.29 eV. The two overlaps come from different k-points, so a change in them needn't all be the coupling's."]}, "run_times": {"relaxation_and_ground_state": ["The learned potential PET-MAD, first guess at the structure, which DFT may not use (4 atoms): 9 s on 4 vCPUs (AMD EPYC).", "r²SCAN+rVV10 single point, 3 runs (4 atoms): from 4 s (256 k-points, spin-polarised, light settings) to 5 s (75 k-points, spin-polarised) on 4 vCPUs (AMD EPYC), summing to 13 s.", "r²SCAN+rVV10 relaxation, 2 runs (4 atoms): 23 s (1,728 k-points, 4 steps) and 25 s (338 k-points, 6 steps) on 4 vCPUs (Intel Xeon).", "r²SCAN+rVV10 single point with band energies, 3 runs (4 atoms, 392 k-points): from 5 s (bands at 19 k-points) to 33 s (bands at 610 k-points) on 4 vCPUs (Intel Xeon), summing to 48 s.", "r²SCAN+rVV10 single point with density of states (4 atoms, 1,323 k-points): 30 s on 4 vCPUs (Intel Xeon Platinum 8375C).", "r²SCAN+rVV10+SOC single point with density of states (4 atoms, 1,323 k-points): 3 s on one H100 GPU.", "r²SCAN+rVV10+SOC single point with band energies (4 atoms, 1,323 k-points, bands at 9 k-points): 4 s on one H100 GPU.", "Together these used 9.9 vCPU-minutes and 7 s of an H100."]}}